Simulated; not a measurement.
{"formula": "CsBa2Ta3O10", "space_group": "P4/mmm", "property": "relaxed structure and formation energy", "method": {"name": "r²SCAN", "program": "dft", "known_error": "On oxides and halides in our tests, it missed measured formation enthalpies by 0.07 eV per atom and volumes by 1% on average. Its competing phases and elements may have used any of our builds. Put on one zero, their energies agreed within 0.13 meV per atom in nine of ten, but about one magnetic run in fifty ended in another state."}, "notes": ["A learned potential took the relaxation's first steps, and DFT finished it. No distortion of lower symmetry was looked for, except any that an order of spins or orbitals brings, so the crystal may be unstable against one.", "The values with spin–orbit coupling rest on a further run, with no atom moved. All the others leave it out.", "The hull is built from a list of measured and predicted phases of these elements, in the same method. Most of those were relaxed by a learned potential and then loosely by DFT, which in a few left the potential's cell as it was.", "In our tests the cohesive energies of 22 transition metals missed by 0.4 eV per atom on average, and a compound carries its elements' errors in proportion.", "A label such as Ta1 counts that element's sites, in the structure's order.", "The formation energy is relative to bcc Cs, bcc Ba, bcc Ta and O₂ molecules.", "Our list of phases has no other structure of this formula, so none was compared.", "The gap in r²SCAN is typically 20 to 30% too narrow, by our tests."], "structure": {"cell": {"a": 3.963, "c": 15.901}, "sites": [["Cs", "1a", 0, 0, 0], ["Ba", "2g", 0, 0, 0.3566], ["Ta", "1d", 0.5, 0.5, 0.5], ["Ta", "2h", 0.5, 0.5, 0.2109], ["O", "2e", 0, 0.5, 0.5], ["O", "2h", 0.5, 0.5, 0.1001], ["O", "2h", 0.5, 0.5, 0.376], ["O", "4i", 0, 0.5, 0.2357]], "relaxed_in": "r²SCAN", "before_relaxation": {"source": "a calculated one, made by putting other elements into a structure from the Materials Project or the Crystallography Open Database and relaxing it with the learned potential PET-OMat", "space_group": "P4/mmm", "cell": {"a": 3.996, "c": 16.187}, "sites": [["Cs", "1a", 0, 0, 0], ["Ba", "2g", 0, 0, 0.3569], ["Ta", "1d", 0.5, 0.5, 0.5], ["Ta", "2h", 0.5, 0.5, 0.2114], ["O", "2e", 0, 0.5, 0.5], ["O", "2h", 0.5, 0.5, 0.1013], ["O", "2h", 0.5, 0.5, 0.3769], ["O", "4i", 0, 0.5, 0.2358]]}}, "values": {"formation_energy_eV_per_atom": -3.172, "energy_above_hull_meV_per_atom": 0, "cohesive_energy_eV_per_atom": 6.74, "band_gap_eV": 2.47, "gap_is_direct": false, "least_direct_gap_eV": 2.86, "density_g_per_cm3": 7.38, "volume_Å3_per_atom": 15.61, "magnetic_order": "none", "formation_energy_with_spin_orbit_eV_per_atom": -3.169, "band_gap_with_spin_orbit_eV": 2.46, "least_direct_gap_with_spin_orbit_eV": 2.78, "dimensions_of_bonding": 3, "is_polar": false, "nearest_neighbours_Å": {"Ta–O": 1.76, "Ba–O": 2.76, "Cs–O": 3.22}, "neighbours": {"Cs": "8 O at 3.22 Å [CsO₈ cube]", "Ba": "12 O (4 at 2.76, 4 at 2.82 and 4 at 3.02 Å) [BaO₁₂ cuboctahedron]", "Ta1": "6 O (2 at 1.97 and 4 at 1.98 Å) [TaO₆ octahedron]", "Ta2": "6 O (1 at 1.76, 4 at 2.02 and 1 at 2.63 Å)", "O1": "2 Ta at 1.98 Å (180° apart) and 4 Ba at 3.02 Å", "O2": "1 Ta at 1.76 Å and 4 Cs at 3.22 Å", "O3": "2 Ta at 1.97 and 2.63 Å and 4 Ba at 2.82 Å", "O4": "2 Ta at 2.02 Å (157° apart) and 2 Ba at 2.76 Å"}, "shortest_distances_of_other_pairs_Å": {"Ba–Ta": 3.61, "Cs–Cs": 3.96, "Ba–Ba": 3.96, "Ta–Ta": 3.96}, "lowest_mixture_of_other_formulas": [{"formula": "Ba5Ta4O15", "space_group": "P-3m1", "share_of_atoms": 0.562, "formation_energy_eV_per_atom": -3.315, "structure_is_from": "the Materials Project"}, {"formula": "Cs3Ta5O14", "space_group": "Pbam", "share_of_atoms": 0.344, "formation_energy_eV_per_atom": -2.985, "structure_is_from": "the Materials Project"}, {"formula": "Cs2BaTa2O7", "space_group": "I4/mmm", "share_of_atoms": 0.094, "formation_energy_eV_per_atom": -2.948, "structure_is_from": "Alexandria"}], "energy_above_that_mixture_meV_per_atom": -4}, "notes_on_the_results": {"notes": ["Through its 12 O, Ba shares faces with 5 Ba and 8 Ta, and corners with 8 Ba. Through its 6 O, Ta1 shares faces with 8 Ba, and corners with 6 Ta (Ta–O–Ta 180°). Through its 6 O, Ta2 shares faces with 4 Ba, and corners with 5 Ta (Ta–O–Ta 157 to 180°). That count leaves out Cs.", "The relaxed crystal is itself among the listed phases, one from our own calculations.", "No moments survive from a start with parallel spins.", "The band gap is indirect, from A to Z. The least direct gap lies at Γ."]}, "run_times": {"relaxation_and_ground_state": ["The learned potential PET-MAD, first guess at the structure, which DFT may not use (16 atoms): 12 s on 4 vCPUs (AMD EPYC).", "r²SCAN single point, 3 runs (16 atoms): from 7 s (32 k-points) to 13 s (196 k-points) on 4 vCPUs (AMD EPYC), summing to 32 s.", "r²SCAN relaxation (16 atoms, 32 k-points, 6 steps): 15 s on 4 vCPUs (AMD EPYC).", "r²SCAN single point with band energies, 2 runs (16 atoms, 32 k-points): 10 s (bands at 9 k-points) and 13 s (bands at 41 k-points) on 4 vCPUs (AMD EPYC).", "r²SCAN+SOC single point with band energies (16 atoms, 32 k-points, bands at 12 k-points): 9 s on 16 vCPUs (AMD EPYC).", "Together these used 7.9 vCPU-minutes."]}}